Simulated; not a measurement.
{"formula": "CaAl4S7", "space_group": "Pmn2_1", "property": "point defect", "of": {"defect": "Al on Ca's site"}, "method": {"name": "HSE06 supercell at one k-point, with the atoms held where r²SCAN left them after a search in PBEsol, and corrected for its size", "program": "VASP 6.6.1, with our DFT code for the band gap and the permittivities, and pydefect 0.10.1 for the correction"}, "notes": ["Charges from +1 to −1 were calculated, in a supercell of 96 atoms whose images lie 12.5 Å apart. There, at one mean-value k-point, away from Γ, VASP relaxed eleven defect structures with PBEsol, and then, with r²SCAN, the best at each charge that the defect held. A relaxation stops, often at its first step in the second functional, once it is predicted to gain under 4 meV more in the first or 8 meV in the second, and that gain is counted. One that runs out of steps may have up to 50 meV left. The size correction (after Kumagai and Oba) uses a static permittivity of 6.9 to 8.2 by axis.", "Only the nearest neighbours are listed, so longer bonds may be left out.", "The remaining notes are on the crystal's structure and ground state.", "The gap in r²SCAN is typically 20 to 30% too narrow, by our tests."], "caution": "Some of these results are doubtful; see the notes after them.", "values": {"host_band_gap_eV": 4.52, "stable_charges": [1, 0, -1], "transition_levels": [{"charges": "+1/0", "above_valence_band_eV": 2.29, "below_conduction_band_eV": 2.23}, {"charges": "0/-1", "above_valence_band_eV": 2.96, "below_conduction_band_eV": 1.56}]}, "structure": {"cell": {"a": 15.119, "b": 6.263, "c": 6.065}, "sites": [["Ca", "2a", 0, 0.0793, 0], ["Al", "4b", 0.1203, 0.6522, 0.2228], ["Al", "4b", 0.2493, 0.8352, 0.7341], ["S", "2a", 0, 0.812, 0.3603], ["S", "4b", 0.1184, 0.7286, 0.8612], ["S", "4b", 0.1191, 0.3064, 0.3114], ["S", "4b", 0.2448, 0.8176, 0.3543]], "relaxed_in": "r²SCAN", "starting_structure": "a guess, made by putting other elements into another crystal's structure, and relaxing or resizing it with learned potentials"}, "ground_state": {"method": "r²SCAN", "program": "our DFT code", "energy_above_hull_meV_per_atom": 53, "magnetic_order": "none"}, "notes_on_the_results": {"notes": ["VASP then ran HSE06 on three of the defect's structures and on the perfect cell, with the atoms held. Those are the states that were stable in r²SCAN or might become so, and the hybrid hasn't tested any other charge. The valence-band top is the perfect cell's highest level, moved by r²SCAN's step from its k-point to the true top, and the gap of 4.5 eV is HSE06's by our DFT code.", "As the Fermi level rises through the gap, the defect's charge goes from +1 to 0, then −1. (+1/0) lies 2.29 eV above the valence-band top and 2.23 eV below the conduction-band bottom. (0/−1) lies 2.96 eV above the valence-band top and 1.56 eV below the conduction-band bottom.", "Counting from the valence-band top, the study from r²SCAN's energies, in the same gap, has (+1/0) at 2.15 eV; (0/−1) at 3.16 eV.", "At a charge of +1, it has 5 S at 2.25 to 2.61 Å, where Ca had 5 S at 2.75 to 2.97 Å, and lies 0.8 Å off the site. At a charge of 0, with one unpaired electron and 59% of the atoms' spin on one Al, it has 3 S at 2.34 to 2.41 Å, where Ca had 5 S at 2.75 to 2.97 Å (of which 2 S are now 3.94 Å away), and lies 1.1 Å off the site. At a charge of −1, it has 4 S at 2.66 to 3.22 Å, where Ca had 5 S at 2.75 to 2.97 Å (of which 1 S is now 3.32 Å away).", "HSE06 often makes so wide a gap too narrow, by a few tenths of an eV or, in the widest, by over 2 eV, so levels may lie further from one edge or both than is given, and one just inside the true gap may be missed."], "on_the_method": {"known_error": "This sort of defect wasn't checked systematically, but donors' levels deeper than 0.1 eV were 0.3 eV from measured ones on average, and anion vacancies' 0.5 eV."}}, "run_times": {"this_property": ["Our DFT code, r²SCAN single point (24 atoms, 18 k-points): 22 s on 4 vCPUs (AMD EPYC).", "Our DFT code, HSE06 single point with band energies (24 atoms, 12 k-points, bands at 5 k-points): 2.7 min on 16 vCPUs (AMD EPYC).", "Our DFT code, r²SCAN single point with band energies (24 atoms, 36 k-points, bands at 4 k-points): 35 s on 4 vCPUs (AMD EPYC).", "Our DFT code, r²SCAN DFPT Γ-point phonons, permittivity and Born charges with their ground state (24 atoms, 18 k-points, further k-points of its own for the field's response): 76 s on 16 vCPUs (AMD EPYC).", "pydefect, finite-size charge corrections, 12 runs: 2 to 4 s each on 4 vCPUs (AMD EPYC), summing to 32 s.", "Its runs, timed or not, include those on the perfect crystal, and the semilocal search for the defect's structures."]}}